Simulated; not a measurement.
{"formula": "CsAsSe2", "space_group": "Pbca", "property": "point defect", "of": {"defect": "F on Se's site", "site": ["Se", "8c", 0.1353, 0.029, 0.4184]}, "method": {"name": "HSE06 supercell at one k-point, with the atoms held where r²SCAN+rVV10 left them after a search in PBEsol, and corrected for its size", "program": "VASP 6.6.1, with our DFT code for the band gap and the permittivities, and pydefect 0.10.1 for the correction", "known_error": "Twenty donors' levels were 0.13 eV from measured ones on average, but the eight deeper than 0.1 eV were 0.3 off and the worst 1.2; it binds localised holes less deeply than our study in r²SCAN, by up to 2 eV in the widest gaps."}, "notes": ["Charges from +1 to −1 were calculated, in a supercell of 64 atoms whose images lie 11.8 Å apart. There, at one mean-value k-point, away from Γ, VASP relaxed 13 defect structures with PBEsol, and then, with r²SCAN+rVV10, the best at each charge that the defect held. A relaxation stops, often at its first step in the second functional, once it is predicted to gain under 4 meV more in the first or 8 meV in the second, and that gain is counted. One that runs out of steps may have up to 50 meV left. The size correction (after Kumagai and Oba) uses a static permittivity of 6.9 to 9.1 by axis. Of two sites it is on the one that is lowest at a charge of +1, by 0.35 eV in PBEsol. Its other charges were started only there, and on another site its levels may differ.", "Only the nearest neighbours are listed, so longer bonds may be left out.", "The remaining notes are on the crystal's structure and ground state.", "A real form can lie above another if it is made at high pressure or temperature. DFT can also misrank two forms, as r²SCAN puts rutile above anatase, and hcp Co above bcc.", "The gap in r²SCAN+rVV10 is typically 20 to 30% too narrow, by our tests."], "caution": "Some of these results are doubtful; see the notes after them.", "structure": {"cell": {"a": 6.806, "b": 9.651, "c": 16.533}, "sites": [["Cs", "8c", 0.1352, 0.1953, 0.0767], ["As", "8c", 0.2379, 0.0294, 0.2847], ["Se", "8c", 0.0155, 0.6323, 0.7153], ["Se", "8c", 0.1353, 0.029, 0.4184]], "relaxed_in": "r²SCAN+rVV10", "starting_structure": "a measured one from the Crystallography Open Database"}, "values": {"host_band_gap_eV": 2.0, "stable_charges": [1, 0, -1], "transition_levels": [{"charges": "+1/0", "above_valence_band_eV": 1.06, "below_conduction_band_eV": 0.94}, {"charges": "0/-1", "above_valence_band_eV": 1.09, "below_conduction_band_eV": 0.91}]}, "ground_state": {"method": "r²SCAN+rVV10", "program": "our DFT code", "energy_above_hull_meV_per_atom": 7, "magnetic_order": "none"}, "notes_on_the_results": {"notes": ["VASP then ran HSE06 on four of the defect's structures and on the perfect cell, with the atoms held. Those are the states that were stable in r²SCAN or might become so, and the hybrid hasn't tested any other charge. The valence-band top is the perfect cell's highest level, moved by r²SCAN's step from its k-point to the true top, and the gap of 2.0 eV is HSE06's by our DFT code.", "As the Fermi level rises through the gap, the defect's charge goes from +1 to 0, then −1. (+1/0) lies 1.06 eV above the valence-band top and 0.94 eV below the conduction-band bottom. (0/−1) lies 1.09 eV above the valence-band top and 0.91 eV below the conduction-band bottom.", "Counting from the valence-band top, the study from r²SCAN+rVV10's energies, in the same gap, has (+1/0) unsettled at 0.62 eV; (0/−1) at 1.21 eV. That study's energy at a charge of 0 isn't plain r²SCAN's, whose self-interaction tends to spread a carrier. The trapped hole's energy is taken from its orbital, as calculated in the same structure without that carrier.", "At a charge of +1, it has 1 As at 1.83 Å, where Se had 1 As at 2.32 Å, and lies 0.9 Å off the site. At a charge of 0, with one unpaired electron and 63% of the atoms' spin on one As, it has 1 As at 2.46 Å and 3 Cs at 2.75 to 2.91 Å, where Se had 1 As at 2.32 Å, and lies 1.4 Å off the site, and one As atom has moved 0.8 Å towards the defect's site. At a charge of −1, it has 1 As at 2.60 Å and 3 Cs at 2.70 to 2.81 Å, where Se had 1 As at 2.32 Å, and lies 1.5 Å off the site, and one As atom has moved 1.0 Å towards the defect's site.", "With self-interaction taken out, the study in r²SCAN traps a hole 1.21 eV from the valence-band top, at a charge of 0. Methods can differ by half an eV or more on such a carrier, even on one structure.", "The charge 0 is stable by only 0.02 eV, which is within this method's error, so it may not be stable at all.", "The remaining notes are on the crystal's structure and ground state.", "The crystal lies 7 meV per atom above another structure of this formula, a measured one (COD 2208447) in space group P2_1/c."]}, "run_times": {"this_property": ["Our DFT code, r²SCAN single point (32 atoms, 12 k-points): 24 s on 4 vCPUs (AMD EPYC).", "Our DFT code, r²SCAN single point (32 atoms, 40 k-points): 21 s on 16 vCPUs (AMD EPYC).", "Our DFT code, r²SCAN single point with band energies, 3 runs (32 atoms): from 23 s (12 k-points, bands at 18 k-points) to 31 s (12 k-points, bands at 39 k-points) on 16 vCPUs, summing to 80 s.", "Our DFT code, HSE06 single point with band energies (32 atoms, 6 k-points, bands at 2 k-points): 4.2 min on 32 vCPUs (Intel Xeon).", "Our DFT code, r²SCAN DFPT Γ-point phonons, permittivity and Born charges with their ground state (32 atoms, 18 k-points, further k-points of its own for the field's response): 8.1 min on 16 vCPUs (Intel Xeon).", "pydefect, finite-size charge corrections, 18 runs: 2 to 4 s each on 4 vCPUs (AMD EPYC), summing to 51 s.", "Its runs, timed or not, include those on the perfect crystal, and the semilocal search for the defect's structures."]}}